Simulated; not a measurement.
{"material": "amorphous SiO₂/largely crystalline HfO₂ with an oxide layer of 75% Mg and 25% W", "family": "dipole layers between amorphous silica and largely crystalline hafnia", "design": {"dopant": "Mg", "codopant": "W", "share": 25}, "added_cations_1e14_per_cm2": {"Mg": 5.44, "W": 1.81}, "method": "Learned potentials made this structure. NEP89 quenched the two films, and PET-MAD relaxed them, and then, with every mass set to 25 u, melted the middle of the stack at 5000 K, held it at 3200 K for 4.5 ps, cooled it to 1400 K in 9 ps and then to 100 K, and relaxed it. r²SCAN at 500 eV (PAW, Γ point, dipole correction) then relaxed it for up to 12 steps, towards 0.12 eV/Å. Atoms tagged 0 stayed where the potentials put them, and those tagged 2 moved as one body. The undoped stacks' and crystalline oxides' values were calculated beforehand in the DFT code, with the same PAW files. A threshold shift is the vacuum step of a blank, which is the same stack with a layer of HfO₂, less this stack's.", "check_against_measurements": "This method missed its check: for six elements, differences between mean shifts were 0.32 V off, where 0.25 was allowed and predicting no change gives 0.44. That supports a large change's direction, and not its size. The other quantities are unchecked. No measured shift was compared for W.", "limits": "There is no silicon channel, gate metal or fixed charge, and the layer was put at the interface by hand. The potentials have no explicit long-range electrostatics. PET-MAD's energies favour large dipoles more than r²SCAN's do, so it probably exaggerates differences between layers. The slab's free faces can set its gap. The melt's height is fixed by an assumed volume for each oxide, which the added thickness mostly repeats.", "note": "This is one small glass. Its step scatters from glass to glass by 0.6 to 1.2 V, depending on the layer, so only the mean of many is a prediction. A state's shares are as the DFT code divides it among the atoms, and another division would give other shares.", "zero_of_the_shifts": "The blank only adds HfO₂ to HfO₂, which should shift nothing, yet its vacuum step lies 0.26 ± 0.05 V from that of the stack with no layer, for an unknown cause. So the zero of these shifts is unsure by about that much, and those from the blank were mostly more negative than the measured ones. This layer's mean shift is negative from the blank and positive from the stack with no layer, so the calculation doesn't show which way it moves a threshold.", "threshold_shift_of_all_cells_V": {"mean": -0.252, "standard_error": 0.067, "cells": 127, "mean_from_the_stack_with_no_layer": 0.016}, "r2SCAN": {"vacuum_step_hafnia_less_silica_eV": -1.197, "slab_gap_eV": 2.799, "highest_filled_state_shares": {"Si": 0.0, "O": 0.92, "Hf": 0.04, "Mg": 0.04, "W": 0.0}, "lowest_empty_state_shares": {"Si": 0.01, "O": 0.39, "Hf": 0.02, "Mg": 0.01, "W": 0.57}, "threshold_shift_V": -1.205, "largest_force_left_eV_per_angstrom": 0.105, "dopants": {"Mg": {"effective_coordination_number": 4.21, "oxygen_bond_angstrom": 2.027, "share_of_its_oxygens_on_Si": 0.33, "share_of_its_oxygens_on_Hf": 0.5}, "W": {"effective_coordination_number": 4.92, "oxygen_bond_angstrom": 1.849, "share_of_its_oxygens_on_Si": 0.33, "share_of_its_oxygens_on_Hf": 0.33}}, "Si_O_Si_bridges": 43, "oxygens_on_one_Si": 10, "O_O_bonds": 0}, "structure_from_the_learned_potentials": {"cell_angstrom": [10.5, 10.5, 29.0], "elements": "Si O O O O O Si Si Si O O Si O O O O Si O Si O O Si Si O O O Si O O Si O O Si Si O Si O Si O O Si Si Si O O O O O Si O O O O O O O O O Si O O O Si O Si O Si O O O Si O Hf Hf Hf O O O O O O O O O O O O Hf Hf Hf O O Hf Hf Hf O Hf Hf O Hf Hf O O O O O Hf O O O Hf Hf O Hf O O O Hf O Hf O O O O O O O O Hf O O O O O O Hf Hf Hf O Hf O O O O Mg O O W Mg O Mg O O O W O Mg O O O O Mg O Mg", "tags": "11100010111010010101100000010100011110001100100101010010101101101001010122221122211221111112112221212121112211112111221221111222221221212221112211111111111111111111", "positions_angstrom": [[8.937, 5.842, 11.62], [9.039, 5.356, 10.08], [4.569, 9.662, 10.23], [1.648, 9.165, 5.824], [3.771, 7.743, 5.446], [7.476, 1.032, 6.087], [1.214, 5.197, 13.172], [8.667, 5.42, 8.5], [5.498, 4.721, 14.939], [0.725, 2.72, 11.322], [5.815, 3.54, 11.542], [5.131, 8.196, 6.233], [7.355, 0.775, 14.335], [7.151, 5.95, 8.38], [3.136, 3.356, 7.389], [6.731, 9.256, 12.935], [9.757, 3.975, 6.477], [7.911, 4.85, 12.375], [4.71, 3.02, 7.361], [3.481, 2.496, 10.966], [1.978, 4.234, 9.602], [0.182, 9.459, 6.44], [2.316, 7.725, 6.142], [6.136, 0.165, 8.109], [9.752, 8.157, 6.102], [8.655, 4.036, 7.666], [6.038, 0.501, 6.549], [2.08, 9.163, 14.865], [9.465, 2.635, 5.672], [2.149, 3.464, 11.022], [4.958, 1.707, 6.423], [1.26, 6.576, 5.723], [10.224, 6.617, 6.287], [4.207, 8.345, 11.146], [5.433, 5.404, 13.429], [5.066, 2.528, 10.508], [5.654, 0.464, 16.184], [5.891, 5.716, 7.391], [1.317, 1.88, 8.691], [0.708, 3.971, 7.195], [5.972, 10.333, 9.711], [6.478, 4.31, 12.792], [0.189, 0.71, 8.849], [9.818, 6.382, 7.859], [3.335, 8.689, 12.446], [0.458, 9.828, 8.016], [9.933, 0.17, 5.724], [5.953, 1.184, 10.621], [9.016, 1.282, 6.44], [1.091, 4.174, 14.417], [6.062, 6.858, 6.217], [0.098, 0.378, 10.438], [9.345, 1.273, 8.061], [4.539, 5.926, 8.283], [3.399, 7.411, 10.108], [2.402, 7.455, 7.752], [6.149, 5.658, 16.037], [9.585, 5.311, 5.549], [0.241, 1.246, 11.82], [2.316, 4.578, 12.145], [4.741, 8.423, 7.804], [5.63, 7.567, 11.411], [8.976, 0.7, 14.129], [5.104, 2.772, 8.905], [7.033, 8.372, 11.587], [5.697, 9.625, 5.726], [1.774, 3.389, 8.26], [8.307, 7.364, 11.711], [5.662, 4.224, 6.791], [6.691, 3.602, 14.353], [3.788, 7.325, 8.559], [7.176, 9.373, 10.29], [4.433, 4.587, 23.114], [7.933, 9.84, 23.132], [6.182, 1.923, 22.018], [7.933, 0.808, 21.74], [2.709, 7.778, 19.83], [9.674, 7.345, 19.845], [6.184, 8.545, 23.502], [4.434, 3.334, 21.53], [7.936, 8.589, 21.547], [9.599, 9.933, 19.899], [4.061, 10.444, 18.561], [6.18, 5.734, 23.547], [6.179, 0.488, 23.554], [1.126, 10.265, 18.314], [2.626, 4.898, 19.738], [2.692, 6.323, 18.232], [4.626, 8.8, 19.466], [6.049, 6.156, 17.97], [6.246, 7.408, 19.877], [4.433, 0.807, 21.732], [9.789, 5.946, 17.803], [0.991, 3.606, 19.4], [4.432, 9.841, 23.129], [0.932, 0.808, 21.733], [0.932, 4.588, 23.12], [8.025, 3.462, 19.256], [4.435, 8.586, 21.546], [5.882, 0.972, 18.181], [7.931, 4.587, 23.118], [9.73, 4.664, 19.508], [2.682, 0.491, 23.55], [7.883, 1.847, 17.799], [6.458, 9.861, 19.251], [8.428, 4.39, 17.385], [2.684, 7.177, 22.027], [9.679, 3.295, 23.493], [9.706, 6.712, 15.938], [4.249, 5.021, 17.879], [4.364, 3.606, 19.373], [0.775, 8.705, 19.469], [9.686, 8.547, 23.503], [8.058, 8.596, 19.391], [0.9, 7.358, 17.997], [9.562, 1.867, 15.113], [7.933, 6.062, 21.734], [9.682, 1.926, 22.022], [6.907, 8.733, 15.575], [9.684, 7.178, 22.028], [2.684, 5.736, 23.547], [0.65, 2.268, 17.957], [2.871, 6.683, 16.032], [7.936, 7.162, 17.854], [2.696, 2.293, 19.796], [2.684, 3.295, 23.485], [0.928, 3.335, 21.536], [9.684, 0.49, 23.554], [2.683, 1.924, 22.016], [7.932, 3.335, 21.533], [6.128, 2.184, 19.846], [9.682, 5.735, 23.548], [0.934, 6.06, 21.734], [8.883, 9.59, 17.561], [0.933, 8.586, 21.546], [9.83, 0.8, 18.39], [0.933, 9.842, 23.129], [6.183, 7.178, 22.026], [6.181, 3.293, 23.487], [8.812, 8.434, 15.963], [6.329, 4.653, 19.287], [4.508, 2.394, 17.734], [4.434, 6.06, 21.729], [2.683, 8.548, 23.5], [4.279, 1.919, 15.632], [10.347, 5.659, 12.395], [1.961, 6.603, 13.544], [3.002, 7.717, 14.587], [8.194, 3.004, 16.008], [4.53, 0.466, 13.97], [2.809, 10.34, 13.312], [1.303, 0.932, 13.008], [4.689, 8.375, 14.632], [2.386, 1.966, 15.943], [5.994, 9.976, 14.553], [4.19, 3.88, 15.264], [0.968, 2.148, 14.66], [1.219, 4.862, 17.579], [4.507, 7.524, 17.952], [9.47, 9.729, 14.581], [9.305, 1.119, 12.578], [2.342, 4.056, 16.025], [9.571, 2.127, 19.925], [2.491, 1.197, 17.934]]}, "structure_after_r2SCAN": {"cell_angstrom": [10.5, 10.5, 29.0], "elements": "Si O O O O O Si Si Si O O Si O O O O Si O Si O O Si Si O O O Si O O Si O O Si Si O Si O Si O O Si Si Si O O O O O Si O O O O O O O O O Si O O O Si O Si O Si O O O Si O Hf Hf Hf O O O O O O O O O O O O Hf Hf Hf O O Hf Hf Hf O Hf Hf O Hf Hf O O O O O Hf O O O Hf Hf O Hf O O O Hf O Hf O O O O O O O O Hf O O O O O O Hf Hf Hf O Hf O O O O Mg O O W Mg O Mg O O O W O Mg O O O O Mg O Mg", "tags": "11100010111010010101100000010100011110001100100101010010101101101001010122221122211221111112112221212121112211112111221221111222221221212221112211111111111111111111", "positions_angstrom": [[8.962, 5.89, 11.578], [9.047, 5.35, 10.061], [4.545, 9.731, 10.176], [1.648, 9.165, 5.824], [3.771, 7.743, 5.446], [7.476, 1.032, 6.087], [1.258, 5.375, 13.068], [8.667, 5.42, 8.5], [5.555, 5.012, 14.789], [0.776, 2.838, 11.236], [5.887, 3.584, 11.492], [5.131, 8.196, 6.233], [7.332, 1.03, 14.058], [7.151, 5.95, 8.38], [3.136, 3.356, 7.389], [6.779, 9.369, 12.85], [9.757, 3.975, 6.477], [8.039, 4.825, 12.365], [4.71, 3.02, 7.361], [3.525, 2.558, 10.992], [2.045, 4.283, 9.556], [0.182, 9.459, 6.44], [2.316, 7.725, 6.142], [6.136, 0.165, 8.109], [9.752, 8.157, 6.102], [8.655, 4.036, 7.666], [6.038, 0.501, 6.549], [2.076, 9.361, 14.761], [9.465, 2.635, 5.672], [2.216, 3.558, 10.994], [4.958, 1.707, 6.423], [1.26, 6.576, 5.723], [10.224, 6.617, 6.287], [4.181, 8.432, 11.102], [5.572, 5.575, 13.235], [5.104, 2.552, 10.507], [5.71, 0.783, 15.974], [5.891, 5.716, 7.391], [1.317, 1.88, 8.691], [0.708, 3.971, 7.195], [5.976, 10.363, 9.7], [6.556, 4.379, 12.716], [0.189, 0.71, 8.849], [9.818, 6.382, 7.859], [3.298, 8.843, 12.378], [0.458, 9.828, 8.016], [9.933, 0.17, 5.724], [5.977, 1.204, 10.626], [9.016, 1.282, 6.44], [1.08, 4.37, 14.314], [6.062, 6.858, 6.217], [0.123, 0.419, 10.438], [9.345, 1.273, 8.061], [4.539, 5.926, 8.283], [3.386, 7.453, 10.101], [2.402, 7.455, 7.752], [6.262, 5.987, 15.812], [9.585, 5.311, 5.549], [0.252, 1.392, 11.747], [2.375, 4.694, 12.093], [4.741, 8.423, 7.804], [5.586, 7.657, 11.402], [8.953, 0.95, 13.947], [5.104, 2.772, 8.905], [7.014, 8.417, 11.551], [5.697, 9.625, 5.726], [1.774, 3.389, 8.26], [8.252, 7.367, 11.666], [5.662, 4.224, 6.791], [6.681, 3.759, 14.317], [3.788, 7.325, 8.559], [7.168, 9.376, 10.228], [4.561, 4.978, 22.852], [8.061, 10.23, 22.87], [6.311, 2.313, 21.755], [8.061, 1.198, 21.478], [2.832, 8.15, 19.575], [9.798, 7.721, 19.579], [6.313, 8.936, 23.239], [4.562, 3.725, 21.267], [8.065, 8.98, 21.285], [9.717, 10.31, 19.635], [4.174, 10.815, 18.342], [6.309, 6.125, 23.285], [6.308, 0.879, 23.291], [1.243, 10.632, 18.06], [2.735, 5.248, 19.5], [2.815, 6.67, 18.01], [4.746, 9.16, 19.202], [6.166, 6.522, 17.749], [6.371, 7.775, 19.61], [4.561, 1.197, 21.47], [9.922, 6.296, 17.577], [1.096, 3.945, 19.142], [4.561, 10.232, 22.867], [1.061, 1.199, 21.471], [1.061, 4.979, 22.858], [8.152, 3.828, 19.016], [4.564, 8.977, 21.284], [5.99, 1.338, 17.951], [8.06, 4.978, 22.856], [9.845, 5.035, 19.28], [2.811, 0.882, 23.288], [7.981, 2.188, 17.565], [6.579, 10.216, 18.981], [8.55, 4.734, 17.154], [2.813, 7.568, 21.764], [9.808, 3.686, 23.231], [9.812, 7.018, 15.699], [4.397, 5.391, 17.68], [4.493, 3.966, 19.129], [0.9, 9.071, 19.202], [9.814, 8.938, 23.241], [8.185, 8.972, 19.133], [1.031, 7.714, 17.745], [9.554, 2.076, 14.969], [8.062, 6.453, 21.472], [9.81, 2.316, 21.759], [6.907, 9.045, 15.5], [9.813, 7.569, 21.766], [2.813, 6.126, 23.285], [0.751, 2.634, 17.651], [2.948, 6.887, 15.84], [8.062, 7.518, 17.598], [2.806, 2.65, 19.528], [2.812, 3.686, 23.223], [1.057, 3.726, 21.273], [9.812, 0.881, 23.292], [2.811, 2.315, 21.754], [8.061, 3.726, 21.27], [6.245, 2.556, 19.6], [9.811, 6.126, 23.285], [1.063, 6.451, 21.471], [9.03, 9.918, 17.297], [1.062, 8.976, 21.284], [9.943, 1.155, 18.114], [1.061, 10.233, 22.866], [6.312, 7.568, 21.764], [6.31, 3.684, 23.224], [8.844, 8.695, 15.758], [6.472, 5.022, 19.055], [4.633, 2.768, 17.482], [4.563, 6.451, 21.467], [2.811, 8.938, 23.238], [4.389, 2.253, 15.376], [10.406, 5.814, 12.275], [1.991, 6.787, 13.402], [3.026, 7.952, 14.412], [8.256, 3.324, 15.816], [4.57, 0.708, 13.76], [2.831, 10.56, 13.219], [1.268, 1.076, 12.963], [4.701, 8.646, 14.504], [2.51, 2.211, 15.718], [6.02, 10.224, 14.396], [4.207, 4.238, 15.088], [0.977, 2.351, 14.581], [1.319, 5.203, 17.373], [4.618, 7.888, 17.691], [9.448, 9.971, 14.341], [9.284, 1.417, 12.418], [2.381, 4.323, 15.849], [9.725, 2.499, 19.653], [2.618, 1.534, 17.693]]}, "run_times": ["melt and quench of 2 cells with the learned potential PET-MAD, 64 runs (164 atoms): 1,999 to 5,488 s each on 4 vCPUs (AMD EPYC, Intel Xeon).", "r²SCAN relaxation, 128 runs (164 atoms): 104 to 896 s each on 16 vCPUs (AMD EPYC, Intel Xeon).", "HSE06 single point, 4 runs (164 atoms): 408 to 715 s each on 16 vCPUs (AMD EPYC, Intel Xeon)."]}